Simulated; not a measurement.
{"formula": "Rb2LiCrCl6", "space_group": "P-3m1", "property": "Bader charges", "method": {"name": "r²SCAN+U+rVV10 (U = 1 eV on Cr), with Bader's analysis of the density", "program": "our DFT code", "known_error": "In our tests on over 100 crystals, our DFT code's and VASP's mean charges of an element differed by 0.01 e in the median, and by about 0.3 e at most, in perchlorates, where our DFT code's match a calculation with all the electrons."}, "notes": ["A Bader charge is not an oxidation state: in a salt it's usually smaller, and in an alloy it also counts how the atoms share the space.", "Our own script averages the atoms' charges, and gives any maximum of the density on a bond between two like atoms of a non-metal or metalloid to those atoms.", "The remaining notes are on the crystal's structure and ground state.", "In our tests on five chlorides and bromides, the gap in r²SCAN with a U was up to 1.5 eV too narrow.", "r²SCAN+U+rVV10 can choose the wrong magnetic order, or give one to a crystal that really has none."], "structure": {"cell": {"a": 6.897, "c": 5.929}, "sites": [["Rb", "2d", "1/3", "2/3", 0.2567], ["Li", "1a", 0, 0, 0], ["Cr", "1b", 0, 0, 0.5], ["Cl", "6i", 0.1602, 0.8398, 0.7326]], "relaxed_in": "r²SCAN+U+rVV10 (U = 1 eV on Cr)", "starting_structure": "a calculated one, made by putting other elements into a structure from the Materials Project or the Crystallography Open Database and relaxing it with the learned potential PET-OMat"}, "values": {"mean_charges_e": {"Rb": 0.88, "Li": 0.9, "Cr": 1.65, "Cl": -0.72}, "mean_basin_volumes_Å3": {"Rb": 27.5, "Li": 3.3, "Cr": 9.0, "Cl": 29.5}}, "ground_state": {"method": "r²SCAN+U+rVV10", "program": "our DFT code", "energy_above_hull_meV_per_atom": 0, "magnetic_order": "antiferromagnetic"}, "run_times": {"this_property": ["Our DFT code, r²SCAN+U+rVV10 single point with Bader charges (20 atoms, 144 k-points, spin-polarised): 2.0 min on 16 vCPUs (Intel Xeon)."]}}